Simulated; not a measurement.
{"formula": "Ba2Gd(BO3)2Cl", "space_group": "P2_1/m", "property": "effective masses", "method": {"name": "r²SCAN without spin–orbit coupling or phonons, as the bare bands' conductivity masses, averaged over each edge's carriers at 300 K", "program": "The DFT code and BoltzTraP2 26.3.1", "known_error": "We have no test on magnets or on bands as narrow as its holes', whose masses depend strongly on the functional, and whose real carriers often hop as small polarons."}, "notes": ["A carrier's mass is the harmonic mean over directions.", "The distance to the next band is the least at one k-point, among the states within 0.1 eV of the edge.", "Spin–orbit coupling on its heavy atoms can change the masses markedly.", "The moments are held in their order, which a real crystal may have lost at 300 K. Another order, even of nearly the same energy, can halve or double a heavy mass.", "Coordinates of k are in the reciprocal axes of the conventional cell.", "The remaining notes are on the crystal's structure and ground state.", "The gap in r²SCAN is typically 20 to 30% too narrow, by our tests.", "r²SCAN can choose the wrong magnetic order, or give one to a crystal that really has none."], "values": {"electron_mass_mₑ": 1.8, "electron_masses_by_direction_mₑ": {"at 13° from [101]": 1.6, "along b": 1.7, "at 18° from [10−1]": 2.4}, "electron_density_of_states_mass_mₑ": 1.5, "effective_density_of_conduction_states_at_300_K_per_cm3": 4.8e+19, "conduction_bottom_at": "Γ", "distance_to_the_next_conduction_band_of_its_spin_eV": 0.02, "hole_mass_mₑ": 3.9, "hole_masses_by_direction_mₑ": {"along b": 2.4, "at 15° from [10−1]": 3.1, "at 16° from [101]": 21}, "hole_density_of_states_mass_mₑ": 4.7, "effective_density_of_valence_states_at_300_K_per_cm3": 2.6e+20, "valence_top_at": "zone-boundary point k = (0.5, 0, 0)", "distance_to_the_next_valence_band_of_its_spin_eV": 0.04}, "structure": {"cell": {"a": 6.478, "b": 5.336, "c": 11.384, "beta": 95.91}, "sites": [["Ba", "2e", 0.0939, 0.25, 0.2084], ["Ba", "2e", 0.3413, 0.25, 0.5735], ["Gd", "2e", 0.3461, 0.25, 0.9114], ["B", "2e", 0.6249, 0.25, 0.2778], ["B", "2e", 0.7894, 0.25, 0.9246], ["O", "2e", 0.4748, 0.25, 0.3545], ["O", "2e", 0.9902, 0.25, 0.9023], ["O", "4f", 0.2893, 0.5292, 0.7584], ["O", "4f", 0.3227, 0.5306, 0.0673], ["Cl", "2e", 0.8497, 0.25, 0.5848]], "relaxed_in": "r²SCAN", "starting_structure": "a calculated one from the Materials Project"}, "ground_state": {"method": "r²SCAN", "program": "dft", "energy_above_hull_meV_per_atom": 0, "magnetic_order": "antiferromagnetic"}, "run_times": {"this_property": ["r²SCAN single point with band energies, 5 runs (24 atoms, 108 k-points, spin-polarised): from 54 s (bands at 46 k-points) to 2.7 min (bands at 320 k-points) on 16 vCPUs (AMD EPYC), summing to 9.2 min.", "BoltzTraP2, band interpolation and Boltzmann transport (24 atoms, 24 bands, 290 irreducible k-points): 11 s on 4 vCPUs (AMD EPYC).", "Together these used 2.5 vCPU-hours."]}}